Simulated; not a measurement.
{"material": "Pnma GeSe(001) on Pnma LaGaO₃(001)", "family": "junctions of semiconductors and insulators", "design": {"substrate": "LaGaO3", "film": "GeSe", "fit": 1}, "method": "One abrupt interface between two stoichiometric slabs in vacuum, at 0 K, with the film strained to the substrate. Indices are on the axes of each space group's standard setting. Each crystal was relaxed beforehand in r²SCAN+rVV10 in VASP. The learned potential PET-MAD ranked its faces and endings, and with D3 chose the arrangement, and but for magnetic metals and some other magnets set the film's thinning and inner displacements and each slab's far face, which DFT holds as they are. r²SCAN+rVV10 in our DFT code (PAW, 480 eV, dipole correction) relaxed up to 6 Å on each side of the interface, and the same atoms of each slab alone, for up to three pairs of endings. The values are those of the pair with the highest work of separation less the cost of its two cuts, which is the potential's less what the bare slabs gain in DFT. Band edges are those of the unstrained bulk crystals in HSE06, plus any spin–orbit shift from r²SCAN in VASP, lined up by the atoms' potentials in each slab's middle, and followed to the interface along any field there.", "check_against_measurements": {"summary": "The valence offsets were compared with published measurements on 103 pairs, whatever face was measured, and the conduction offsets on 40, many of them derived from measured gaps. They were 0.91 and 0.93 eV off (root mean square). Half of the valence offsets were within 0.38 eV, but 19 missed by over 1 eV, and the worst by 3.9 eV. Sorted afterwards, those with a face that is said to be made neutral by a partly filled plane, or with a warning of a field, did no better than predicting no change, and those with a gap of over 6 eV were about 1.2 eV off. The work and the dipole are unchecked. About a fifth of the library was added after this comparison: most of its magnets, ordered alloys and semimetals, every crystal of over 24 atoms, and those with Pr, Nd or a noble gas.", "properties": {"valence offset": {"bar": "missed, with a mean error in a change of 0.92 eV, against a bar of 0.35 and 1.76 for predicting no change", "least_change_taken_as_resolved": "0.95 eV"}, "conduction offset": {"bar": "missed, with a mean error in a change of 0.70 eV, against a bar of 0.35 and 1.42 for predicting no change", "least_change_taken_as_resolved": "0.95 eV"}}}, "warnings": ["Nothing tests how far the two crystals would react in time, or whether this interface could be grown. Other faces, endings or oxygen contents can give very different values."], "caution": "Some of these results are doubtful; see the notes after them.", "substrate": {"formula": "LaGaO3", "space_group": "Pnma", "lattice_lengths_A": [5.491, 7.771, 5.51], "face": "(001)", "cells_in_the_ending": 1, "outer_planes_before_relaxing": "O₂, O at 0.9 Å, La₂Ga₂ at 1.2 Å, O at 1.6 Å (the cut goes through a plane of O₄, and leaves it partly filled, with O₂)", "on_the_relaxed_bare_face": "each element's outermost atom lies at a depth of 0.0 Å for O, 0.9 Å for La and 1.0 Å for Ga", "hse06_gap_eV": 5.5, "r2scan_rvv10_gap_without_spin_orbit_coupling_eV": 4.46, "spin_orbit_coupling_included": true, "bare_ionisation_energy_eV": 7.48, "bare_electron_affinity_eV": 1.97}, "film": {"formula": "GeSe", "space_group": "Pnma", "lattice_lengths_A": [10.904, 3.785, 4.571], "face": "(001)", "cells_in_the_ending": 1, "outer_planes_before_relaxing": "Ge, Se₂ at 1.8 Å, Ge at 2.3 Å", "on_the_relaxed_bare_face": "each element's outermost atom lies at a depth of 0.0 Å for Ge and 1.2 Å for Se", "note": "The lattice lengths are the unstrained crystal's, and the bare levels the strained film's.", "hse06_gap_eV": 1.33, "r2scan_rvv10_gap_without_spin_orbit_coupling_eV": 1.04, "spin_orbit_coupling_included": true, "bare_ionisation_energy_eV": 4.84, "bare_electron_affinity_eV": 3.51}, "fit": "2 cells of GeSe(001) on 2 of LaGaO₃(001), with [010] along [010], in 85.3 Å² and 220 atoms; the film is strained by +2.6% and +0.7% in the plane and −2.6% along its normal", "values": {"valence_offset_eV": 2.85, "conduction_offset_eV": -1.32, "work_of_separation_J_per_m2": 0.72, "shortest_distance_across_A": 1.82, "interface_dipole_eV": 0.21, "alignment": "straddling (type I), with the lower conduction edge in GeSe and the higher valence edge in GeSe"}, "standard_errors": {}, "definitions": {"valence_offset_eV": "The film's valence edge less the substrate's.", "conduction_offset_eV": "The film's conduction edge less the substrate's.", "work_of_separation_J_per_m2": "The energy to part the interface into two relaxed slabs, with the film still strained.", "shortest_distance_across_A": "The shortest distance between an atom of the substrate and one of the film.", "interface_dipole_eV": "How far joining raises the film's levels against the substrate's, from where a common vacuum level puts them."}, "search": ["the learned potential PET-MAD, with D3's dispersion, relaxed 48 placings of 2 pairs of endings, and has a work of separation of 0.75 J/m² for this one", "LaGaO₃ ends, before relaxing and in one cell of its face, in O₂, O at 0.9 Å, La₂Ga₂ at 1.2 Å, O at 1.6 Å (the cut goes through a plane of O₄, and leaves it partly filled, with O₂)", "GeSe ends, before relaxing and in one cell of its face, in Ge, Se₂ at 1.8 Å, Ge at 2.3 Å"], "other_endings": ["in the same DFT with LaGaO₃ ending in O₂, O at 1.1 Å, La₂Ga₂ at 1.5 Å, O at 1.9 Å (the cut goes through a plane of O₄, and leaves it partly filled, with O₂), which ranks 0.28 J/m² behind: valence offset +3.17 eV, conduction offset −1.00 eV, dipole +0.39 eV and work of separation 0.44 J/m², with a bare ionisation energy of 7.63 eV for LaGaO₃ and Ge–O nearest across (its joined cell's furthest atom, of Ge, moved 1.38 Å; less sure, for a rearranged joined cell)"], "bonding": "shortest distance across 1.82 Å (Ge–O, the film's atom first); contacts within 1.17 times their covalent radii and 0.7 Å of both atoms' shortest: Ge–O 2.3 per nm² at 1.82 Å, Se–Ga 2.3 per nm² at 2.55–2.58 Å, Ge–La 2.3 per nm² at 3.63–3.73 Å, Se–La 2.3 per nm² at 3.71–3.78 Å", "structure": {"cell_A": [[0.0, 7.771, 0.0], [-10.982, 0.0, 0.0], [0.0, 0.0, 56.0]], "symbols": "O O O La Ga Ga La O O O O O O La Ga Ga La O O O O O O La Ga Ga La O O O O O O La Ga Ga La O O O O O O La Ga Ga La O O O O O O La Ga Ga La O O O O O O La Ga Ga La O O O O O O La Ga Ga La O O O O O O La Ga Ga La O O O O O O La Ga Ga La O O O O O O La Ga Ga La O O O O O O La Ga Ga La O O O O O O La Ga Ga La O O O O O O La Ga Ga La O O O Ge Se Se Ge Ge Se Se Ge Ge Se Se Ge Ge Se Se Ge Ge Se Se Ge Ge Se Se Ge Ge Se Se Ge Ge Se Se Ge Ge Se Se Ge Ge Se Se Ge Ge Se Se Ge Ge Se Se Ge Ge Se Se Ge Ge Se Se Ge Ge Se Se Ge Ge Se Se Ge Ge Se Se Ge Ge Se Se Ge Ge Se Se Ge Ge Se Se Ge", "substrate_atoms": 140, "positions_from_the_learned_potential_A": [[-0.95, 3.84, 7.05], [-0.94, 0.04, 7.05], [-3.0, 5.83, 7.66], [-5.44, 1.95, 7.97], [-2.55, 7.71, 8.06], [-2.55, 3.96, 8.06], [-0.01, 5.83, 7.98], [-2.86, 1.94, 8.12], [-4.21, 4.03, 9.21], [-4.21, 7.63, 9.21], [-1.54, 4.17, 9.66], [-1.54, 7.48, 9.66], [-0.12, 1.94, 10.39], [-2.89, 5.83, 10.75], [-5.48, 0.01, 10.77], [-5.48, 3.87, 10.77], [-2.67, 1.94, 10.74], [-5.37, 5.83, 11.11], [-3.98, 3.58, 12.01], [-3.98, 0.3, 12.01], [-1.23, 3.6, 12.3], [-1.23, 0.29, 12.3], [-2.7, 5.83, 13.15], [-5.37, 1.94, 13.5], [-2.75, 0.0, 13.53], [-2.75, 3.89, 13.53], [-0.12, 5.83, 13.56], [-2.8, 1.94, 13.91], [-4.26, 4.17, 14.76], [-4.26, 7.48, 14.76], [-1.52, 4.17, 15.05], [-1.52, 7.48, 15.05], [-0.05, 1.94, 15.91], [-2.87, 5.83, 16.26], [-5.49, 0.0, 16.29], [-5.49, 3.89, 16.29], [-2.62, 1.94, 16.32], [-5.44, 5.83, 16.67], [-3.97, 3.6, 17.52], [-3.97, 0.29, 17.52], [-1.23, 3.6, 17.81], [-1.23, 0.29, 17.81], [-2.7, 5.83, 18.66], [-5.37, 1.94, 19.01], [-2.75, 0.0, 19.04], [-2.75, 3.89, 19.04], [-0.12, 5.83, 19.07], [-2.8, 1.94, 19.42], [-4.26, 4.13, 20.26], [-4.26, 7.53, 20.25], [-1.53, 4.16, 20.6], [-1.54, 7.51, 20.6], [-0.11, 1.95, 21.46], [-2.82, 5.84, 21.81], [-5.48, 7.76, 21.73], [-5.48, 3.9, 21.73], [-2.59, 1.94, 21.88], [-5.41, 5.83, 21.99], [-3.98, 3.77, 23.05], [-3.96, 0.13, 23.02], [-1.2, 3.63, 23.41], [-1.22, 0.25, 23.45], [-2.81, 5.82, 24.38], [-5.42, 1.96, 24.35], [-2.79, 0.04, 24.6], [-2.72, 3.86, 24.54], [-10.9, 5.84, 24.67], [-3.0, 1.97, 24.72], [-5.04, 3.95, 25.83], [-4.73, 7.7, 25.71], [-6.44, 3.84, 7.05], [-6.43, 0.04, 7.05], [-8.49, 5.83, 7.66], [-10.93, 1.95, 7.97], [-8.04, 7.71, 8.06], [-8.04, 3.96, 8.06], [-5.51, 5.83, 7.98], [-8.35, 1.94, 8.12], [-9.7, 4.03, 9.21], [-9.7, 7.63, 9.21], [-7.03, 4.17, 9.66], [-7.03, 7.48, 9.66], [-5.61, 1.94, 10.39], [-8.38, 5.83, 10.75], [-10.97, 0.01, 10.77], [-10.97, 3.87, 10.77], [-8.16, 1.94, 10.74], [-10.86, 5.83, 11.11], [-9.47, 3.58, 12.01], [-9.47, 0.3, 12.01], [-6.72, 3.6, 12.3], [-6.72, 0.29, 12.3], [-8.19, 5.83, 13.15], [-10.86, 1.94, 13.5], [-8.24, 0.0, 13.53], [-8.24, 3.89, 13.53], [-5.61, 5.83, 13.56], [-8.29, 1.94, 13.91], [-9.76, 4.17, 14.76], [-9.76, 7.48, 14.76], [-7.01, 4.17, 15.05], [-7.01, 7.48, 15.05], [-5.54, 1.94, 15.91], [-8.36, 5.83, 16.26], [0.0, 0.0, 16.29], [0.0, 3.89, 16.29], [-8.11, 1.94, 16.32], [-10.93, 5.83, 16.67], [-9.46, 3.6, 17.52], [-9.46, 0.29, 17.52], [-6.72, 3.6, 17.81], [-6.72, 0.29, 17.81], [-8.19, 5.83, 18.66], [-10.86, 1.94, 19.01], [-8.24, 0.0, 19.04], [-8.24, 3.89, 19.04], [-5.61, 5.83, 19.07], [-8.29, 1.94, 19.42], [-9.77, 4.16, 20.26], [-9.79, 7.48, 20.23], [-6.99, 4.13, 20.52], [-7.01, 7.52, 20.55], [-5.5, 1.94, 21.56], [-8.37, 5.81, 21.74], [-0.02, 7.77, 21.81], [-0.01, 3.89, 21.82], [-8.12, 1.98, 21.83], [-10.96, 5.83, 22.2], [-9.42, 3.66, 22.92], [-9.42, 0.23, 22.86], [-6.71, 3.76, 23.25], [-6.67, 0.11, 23.34], [-8.14, 5.86, 24.2], [-10.69, 1.95, 24.7], [-8.32, 0.0, 24.41], [-8.28, 3.89, 24.55], [-5.5, 5.84, 24.34], [-8.13, 1.9, 24.59], [-9.88, 3.98, 25.55], [-9.78, 7.67, 25.57], [-0.49, 3.95, 48.95], [-1.5, 2.01, 47.6], [-9.25, 3.95, 47.7], [-4.05, 2.0, 47.18], [-9.58, 2.01, 46.03], [-3.81, 3.94, 45.52], [-7.11, 2.0, 45.47], [-1.29, 3.94, 44.9], [-6.87, 3.94, 43.78], [-1.6, 2.0, 43.23], [-9.35, 3.95, 43.16], [-4.09, 2.0, 42.7], [-9.58, 2.01, 41.47], [-3.86, 3.94, 41.0], [-7.09, 1.99, 40.93], [-1.36, 3.93, 40.47], [-6.85, 3.93, 39.24], [-1.6, 2.0, 38.78], [-9.35, 3.95, 38.71], [-4.09, 2.0, 38.24], [-9.58, 2.01, 37.02], [-3.86, 3.94, 36.55], [-7.09, 1.99, 36.48], [-1.36, 3.93, 36.02], [-6.85, 3.93, 34.79], [-1.6, 2.0, 34.33], [-9.35, 3.95, 34.26], [-4.09, 2.0, 33.79], [-9.58, 2.01, 32.56], [-3.86, 3.94, 32.1], [-7.08, 2.01, 32.07], [-1.4, 3.92, 31.6], [-6.73, 3.95, 30.37], [-1.42, 2.0, 29.9], [-9.22, 3.93, 29.75], [-2.95, 2.0, 27.92], [-9.35, 1.97, 28.11], [-1.67, 3.96, 26.86], [-6.77, 1.95, 27.87], [-6.72, 3.94, 26.51], [-0.49, 0.06, 48.95], [-1.5, 5.89, 47.6], [-9.25, 0.07, 47.7], [-4.05, 5.88, 47.18], [-9.58, 5.89, 46.03], [-3.81, 0.05, 45.52], [-7.11, 5.89, 45.47], [-1.29, 0.05, 44.9], [-6.87, 0.06, 43.78], [-1.6, 5.88, 43.23], [-9.35, 0.06, 43.16], [-4.09, 5.89, 42.7], [-9.58, 5.89, 41.47], [-3.86, 0.06, 41.0], [-7.09, 5.88, 40.93], [-1.36, 0.05, 40.47], [-6.85, 0.04, 39.24], [-1.6, 5.88, 38.78], [-9.35, 0.06, 38.71], [-4.09, 5.89, 38.24], [-9.58, 5.89, 37.02], [-3.86, 0.06, 36.55], [-7.09, 5.88, 36.48], [-1.36, 0.05, 36.02], [-6.85, 0.04, 34.79], [-1.6, 5.88, 34.33], [-9.35, 0.06, 34.26], [-4.09, 5.89, 33.79], [-9.58, 5.89, 32.56], [-3.86, 0.06, 32.1], [-7.09, 5.89, 32.08], [-1.4, 0.07, 31.6], [-6.8, 0.06, 30.47], [-1.39, 5.87, 29.93], [-9.28, 0.09, 29.81], [-2.93, 5.84, 27.99], [-9.51, 5.94, 28.14], [-1.63, 7.76, 26.91], [-6.88, 5.99, 27.78], [-4.97, 7.73, 27.52]], "relaxed_positions_A": [[-0.95, 3.84, 7.05], [-0.94, 0.04, 7.05], [-3.0, 5.83, 7.66], [-5.44, 1.95, 7.97], [-2.55, 7.71, 8.06], [-2.55, 3.96, 8.06], [-0.01, 5.83, 7.98], [-2.86, 1.94, 8.12], [-4.21, 4.03, 9.21], [-4.21, 7.63, 9.21], [-1.54, 4.17, 9.66], [-1.54, 7.48, 9.66], [-0.12, 1.94, 10.39], [-2.89, 5.83, 10.75], [-5.48, 0.01, 10.77], [-5.48, 3.87, 10.77], [-2.67, 1.94, 10.74], [-5.37, 5.83, 11.11], [-3.98, 3.58, 12.01], [-3.98, 0.3, 12.01], [-1.23, 3.6, 12.3], [-1.23, 0.29, 12.3], [-2.7, 5.83, 13.15], [-5.37, 1.94, 13.5], [-2.75, 0.0, 13.53], [-2.75, 3.89, 13.53], [-0.12, 5.83, 13.56], [-2.8, 1.94, 13.91], [-4.26, 4.17, 14.76], [-4.26, 7.48, 14.76], [-1.52, 4.17, 15.05], [-1.52, 7.48, 15.05], [-0.05, 1.94, 15.91], [-2.87, 5.83, 16.26], [-5.49, 0.0, 16.29], [-5.49, 3.89, 16.29], [-2.62, 1.94, 16.32], [-5.44, 5.83, 16.67], [-3.97, 3.6, 17.52], [-3.97, 0.29, 17.52], [-1.23, 3.6, 17.81], [-1.23, 0.29, 17.81], [-2.7, 5.83, 18.66], [-5.37, 1.94, 19.01], [-2.75, 0.0, 19.04], [-2.75, 3.89, 19.04], [-0.12, 5.83, 19.07], [-2.8, 1.94, 19.42], [-4.25, 4.14, 20.26], [-4.26, 7.52, 20.25], [-1.53, 4.16, 20.6], [-1.54, 7.51, 20.61], [-0.1, 1.94, 21.44], [-2.82, 5.83, 21.81], [-5.48, 7.76, 21.74], [-5.48, 3.9, 21.74], [-2.59, 1.94, 21.87], [-5.41, 5.83, 22.01], [-3.98, 3.75, 23.06], [-3.96, 0.15, 23.03], [-1.2, 3.62, 23.41], [-1.21, 0.26, 23.44], [-2.82, 5.83, 24.36], [-5.42, 1.95, 24.38], [-2.77, 0.05, 24.59], [-2.72, 3.85, 24.55], [-10.91, 5.83, 24.67], [-2.99, 1.97, 24.78], [-5.06, 3.96, 25.85], [-4.79, 7.71, 25.76], [-6.44, 3.84, 7.05], [-6.43, 0.04, 7.05], [-8.49, 5.83, 7.66], [-10.93, 1.95, 7.97], [-8.04, 7.71, 8.06], [-8.04, 3.96, 8.06], [-5.51, 5.83, 7.98], [-8.35, 1.94, 8.12], [-9.7, 4.03, 9.21], [-9.7, 7.63, 9.21], [-7.03, 4.17, 9.66], [-7.03, 7.48, 9.66], [-5.61, 1.94, 10.39], [-8.38, 5.83, 10.75], [-10.97, 0.01, 10.77], [-10.97, 3.87, 10.77], [-8.16, 1.94, 10.74], [-10.86, 5.83, 11.11], [-9.47, 3.58, 12.01], [-9.47, 0.3, 12.01], [-6.72, 3.6, 12.3], [-6.72, 0.29, 12.3], [-8.19, 5.83, 13.15], [-10.86, 1.94, 13.5], [-8.24, 0.0, 13.53], [-8.24, 3.89, 13.53], [-5.61, 5.83, 13.56], [-8.29, 1.94, 13.91], [-9.76, 4.17, 14.76], [-9.76, 7.48, 14.76], [-7.01, 4.17, 15.05], [-7.01, 7.48, 15.05], [-5.54, 1.94, 15.91], [-8.36, 5.83, 16.26], [0.0, 0.0, 16.29], [0.0, 3.89, 16.29], [-8.11, 1.94, 16.32], [-10.93, 5.83, 16.67], [-9.46, 3.6, 17.52], [-9.46, 0.29, 17.52], [-6.72, 3.6, 17.81], [-6.72, 0.29, 17.81], [-8.19, 5.83, 18.66], [-10.86, 1.94, 19.01], [-8.24, 0.0, 19.04], [-8.24, 3.89, 19.04], [-5.61, 5.83, 19.07], [-8.29, 1.94, 19.42], [-9.77, 4.17, 20.26], [-9.79, 7.48, 20.23], [-6.99, 4.14, 20.52], [-7.01, 7.52, 20.55], [-5.5, 1.94, 21.53], [-8.36, 5.82, 21.75], [-0.01, 7.77, 21.81], [-0.0, 3.89, 21.82], [-8.12, 1.98, 21.82], [-10.97, 5.83, 22.21], [-9.4, 3.67, 22.91], [-9.41, 0.23, 22.85], [-6.71, 3.75, 23.25], [-6.67, 0.12, 23.34], [-8.14, 5.86, 24.2], [-10.7, 1.95, 24.73], [-8.32, 0.0, 24.41], [-8.26, 3.89, 24.54], [-5.5, 5.84, 24.36], [-8.14, 1.9, 24.6], [-9.88, 3.98, 25.53], [-9.79, 7.67, 25.55], [-0.51, 3.95, 48.92], [-1.52, 2.01, 47.57], [-9.28, 3.95, 47.68], [-4.08, 2.0, 47.15], [-9.61, 2.01, 46.01], [-3.83, 3.94, 45.5], [-7.13, 2.01, 45.44], [-1.31, 3.94, 44.87], [-6.9, 3.95, 43.76], [-1.62, 2.0, 43.21], [-9.37, 3.95, 43.14], [-4.12, 2.01, 42.67], [-9.61, 2.01, 41.44], [-3.88, 3.94, 40.98], [-7.11, 2.0, 40.91], [-1.39, 3.93, 40.44], [-6.88, 3.93, 39.22], [-1.62, 2.0, 38.75], [-9.37, 3.95, 38.68], [-4.12, 2.01, 38.22], [-9.61, 2.01, 36.99], [-3.88, 3.94, 36.52], [-7.11, 2.0, 36.46], [-1.39, 3.93, 35.99], [-6.88, 3.93, 34.76], [-1.62, 2.0, 34.3], [-9.37, 3.95, 34.23], [-4.12, 2.01, 33.77], [-9.61, 2.01, 32.54], [-3.88, 3.94, 32.07], [-7.1, 2.02, 32.07], [-1.42, 3.9, 31.54], [-6.75, 3.96, 30.37], [-1.47, 1.99, 29.83], [-9.25, 3.93, 29.77], [-2.99, 1.99, 27.81], [-9.37, 1.97, 28.1], [-1.63, 3.96, 26.85], [-6.78, 1.96, 27.91], [-6.74, 3.94, 26.54], [-0.51, 0.07, 48.92], [-1.52, 5.89, 47.57], [-9.28, 0.07, 47.68], [-4.08, 5.89, 47.15], [-9.61, 5.89, 46.01], [-3.83, 0.05, 45.5], [-7.13, 5.89, 45.44], [-1.31, 0.05, 44.87], [-6.9, 0.06, 43.76], [-1.62, 5.88, 43.21], [-9.37, 0.06, 43.14], [-4.12, 5.89, 42.67], [-9.61, 5.9, 41.44], [-3.88, 0.06, 40.98], [-7.11, 5.88, 40.91], [-1.39, 0.05, 40.44], [-6.88, 0.04, 39.22], [-1.62, 5.88, 38.75], [-9.37, 0.06, 38.68], [-4.12, 5.89, 38.22], [-9.61, 5.9, 36.99], [-3.88, 0.06, 36.52], [-7.11, 5.88, 36.46], [-1.39, 0.05, 35.99], [-6.88, 0.04, 34.76], [-1.62, 5.88, 34.3], [-9.37, 0.06, 34.23], [-4.12, 5.89, 33.77], [-9.61, 5.9, 32.54], [-3.88, 0.06, 32.07], [-7.12, 5.89, 32.09], [-1.43, 0.08, 31.55], [-6.81, 0.06, 30.44], [-1.4, 5.87, 29.88], [-9.3, 0.08, 29.82], [-2.97, 5.82, 27.97], [-9.52, 5.93, 28.13], [-1.64, 7.74, 26.9], [-6.92, 6.01, 27.78], [-4.96, 7.74, 27.57]], "largest_force_eV_per_A": 0.062}, "notes_on_the_results": {"warnings": ["LaGaO₃'s bare levels, and so the dipole, are those of its partly filled plane, and may be far from a real surface's. So may the line-up, where the crystals hardly bond.", "The joined cell has rearranged, moving an atom of Ge in GeSe by 2.6 Å, and another search could end elsewhere.", "The crystals have begun to react or mix, and the values include that. These atoms have lost at least half of their shortest bonds to their own crystal, and are bonded to the other: 1 O of LaGaO₃ (from Ga to Ge).", "The calculated cell of GeSe differs in shape from its measured one by over 5%, so the fit and the strains may not be the real crystal's."]}, "run_times": ["structure search with the learned potential PET-MAD and D3 (220 atoms): 604 s on 16 vCPUs (AMD EPYC).", "r²SCAN+rVV10 potentials and edges of a bulk crystal in our DFT code, 2 runs (8 to 20 atoms): 6 to 7 s each on 16 vCPUs (AMD EPYC).", "HSE06 band edges of a bulk crystal in our DFT code (20 atoms): 12 s on 60 vCPUs (AMD EPYC).", "HSE06 band edges of a bulk crystal in our DFT code (8 atoms): 10 s on 16 vCPUs (AMD EPYC).", "r²SCAN+rVV10 relaxation of a slab in our DFT code, 5 runs (80 to 220 atoms): 106 to 2,169 s each on 16 vCPUs (Intel Xeon).", "r²SCAN+rVV10 single point of a slab in our DFT code, 5 runs (80 to 220 atoms): 158 to 728 s each on 16 vCPUs (Intel Xeon)."]}